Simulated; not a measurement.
{"material": "amorphous La₄₉Ti₂₃Zr₁₆Hf₁₂ oxide", "nominal_atomic_percent": {"Hf": 4.36, "La": 17.79, "O": 63.7, "Ti": 8.35, "Zr": 5.81}, "how_its_cells_were_made": "The learned potential PET-MAD-S 1.6 cooled 6 melts of about 101 atoms (starting temperature 3700 to 4300 K) at 81 to 95 K/ps, with its pressure corrected to DFT's, to 45% of their starting temperature, and then to 300 K in a few ps. VASP, in r²SCAN+rVV10 without spin, then relaxed each glass's atoms and volume at 0 K. Springs kept the hot anions from pairing. So fast a quench leaves more disorder than a real glass has, and the composition may really crystallise or unmix.", "cell": "Number 1 of 5. One cell's values scatter about the glass's.", "atoms_in_the_cell": {"Hf": 4, "La": 18, "O": 63, "Ti": 8, "Zr": 6}, "structure": {"method": "A learned potential's quench, last relaxed in r²SCAN+rVV10 by our DFT code.", "cubic_cell_side_angstrom": 11.127, "positions_angstrom": {"Hf": [[1.07, 5.57, 6.3], [7.4, 1.45, 0.79], [7.02, 4.86, 9.64], [4.61, 2.7, 10.64]], "La": [[10.21, 6.86, 9.72], [5.59, 9.22, 6.59], [6.36, 8.97, 10.36], [4.72, 10.84, 2.14], [9.35, 10.23, 8.7], [5.84, 3.42, 3.31], [10.64, 2.04, 2.84], [1.85, 9.09, 0.15], [3.65, 7.36, 3.63], [10.21, 8.57, 5.47], [3.87, 6.22, 0.03], [6.72, 1.46, 8.32], [4.85, 5.06, 7.0], [1.62, 4.15, 9.33], [0.56, 1.07, 6.56], [8.18, 0.65, 4.87], [9.19, 4.01, 7.01], [9.3, 9.69, 1.4]], "O": [[7.32, 8.0, 1.74], [6.16, 7.05, 7.85], [6.98, 6.36, 3.66], [3.5, 3.44, 2.99], [1.05, 7.59, 6.74], [4.49, 3.35, 5.38], [2.81, 0.03, 0.61], [8.04, 5.77, 5.97], [8.34, 1.21, 2.53], [1.13, 3.62, 3.57], [3.23, 3.98, 0.36], [4.06, 9.15, 8.91], [6.86, 3.89, 7.83], [9.16, 1.75, 7.97], [7.04, 10.01, 8.44], [9.39, 2.56, 0.63], [8.34, 0.79, 10.22], [1.68, 10.8, 9.08], [2.86, 2.03, 9.74], [0.26, 10.8, 2.67], [8.41, 5.92, 8.57], [4.86, 4.47, 9.5], [0.01, 5.17, 8.04], [4.45, 1.87, 7.68], [7.63, 8.3, 5.67], [5.64, 8.91, 3.92], [3.18, 9.84, 3.57], [6.31, 0.45, 6.26], [11.09, 5.03, 11.1], [10.2, 4.78, 2.43], [6.73, 3.03, 10.53], [3.83, 8.34, 1.12], [10.98, 7.88, 0.92], [6.84, 10.65, 0.94], [5.42, 1.13, 3.91], [1.14, 8.04, 3.57], [8.44, 5.8, 0.1], [1.85, 7.38, 9.74], [7.99, 3.46, 4.64], [3.64, 10.72, 6.75], [10.91, 10.86, 11.0], [9.47, 8.05, 7.66], [9.03, 3.86, 9.64], [1.15, 2.53, 1.12], [7.68, 4.53, 2.07], [6.14, 6.48, 10.8], [9.56, 7.21, 3.42], [5.12, 5.76, 2.01], [0.25, 2.2, 9.38], [2.68, 5.42, 5.0], [8.52, 9.71, 3.67], [2.46, 1.56, 5.0], [2.04, 5.86, 1.99], [9.65, 10.62, 6.41], [10.54, 5.4, 5.22], [3.94, 7.58, 6.22], [1.56, 3.53, 6.5], [5.45, 2.03, 1.31], [10.26, 1.91, 5.12], [0.95, 10.17, 5.43], [8.72, 8.75, 10.4], [5.16, 0.71, 10.01], [2.79, 5.76, 7.89]], "Ti": [[1.42, 9.91, 3.76], [2.54, 3.44, 4.78], [6.87, 6.21, 1.54], [9.58, 2.19, 9.77], [9.51, 4.44, 0.68], [7.3, 8.27, 3.73], [2.14, 3.94, 1.97], [7.87, 7.07, 7.19]], "Zr": [[8.7, 5.23, 3.98], [0.11, 6.64, 2.41], [1.3, 1.03, 10.85], [2.7, 7.82, 7.84], [4.41, 1.23, 5.72], [3.6, 0.16, 8.73]]}}, "density": {"method": "The volume that VASP's r²SCAN+rVV10 gave after the learned potential's quench.", "known_error": "It was 4% from the measured density (root mean square) in 45 oxide glasses and dense films.", "g_per_cm3": 6.21}, "thermal_conductivity": {"method": "Calculated by the harmonic theory of Allen and Feldman, in r²SCAN+rVV10 without spin, by our plane-wave PAW DFT code. That relaxed the cell's atoms again at its volume, to 0.003 eV/Å, and found its force constants by perturbation theory, at 500 eV and Γ. They were interpolated to 4×4×4 wavevectors, with the long-ranged forces of the Born charges. A mode's diffusivity sums its couplings to the others by the heat flux, and we gave that sum's delta function a Gaussian's standard deviation of 1 meV, which is four spacings of the lower half of the modes. The modes have Bose–Einstein statistics, and the structure is frozen at every temperature. Anharmonicity, the long free paths of sound waves, any electrons' heat and a film's interfaces are left out.", "known_error": "It usually reads low, and it failed its check on films. For about 55 bulk oxide glasses at room temperature, it gave a median 0.8 of the measured value, and 0.65 to 1.1 for eight in ten. About a quarter of those were measured as diffusivities, which we multiplied by our own heat capacities. For 19 oxide and nitride films the median was 0.8 too, but that range was 0.5 to 1.6, and it predicted the changes between one laboratory's films no better than assuming none. In–Zn and In–Ga–Zn oxides read 0.45 to 0.75, and no oxide of Hf or Zr could be checked. Other temperatures are nearly unchecked, and the cold values can be much lower still, as Si₃N₄'s was at 100 K.", "cautions": ["Some of these results are doubtful; see the notes after them."], "at_300_k_w_per_m_k": 0.85, "along_x_y_and_z_at_300_k_w_per_m_k": [0.881, 0.833, 0.835], "by_temperature_w_per_m_k": {"100 K": 0.447, "150 K": 0.603, "200 K": 0.716, "250 K": 0.795, "300 K": 0.85, "400 K": 0.917, "500 K": 0.954, "600 K": 0.975}, "notes_on_the_results": {"cautions": ["In this cell, some interpolated modes away from Γ are imaginary, and are left out."]}}, "dielectric_response": {"method": "Perturbation theory in r²SCAN+rVV10 by our DFT code, on a shifted 2×2×2 mesh, with the ions' part from the harmonic modes at Γ. One soft mode can dominate that part in a cell.", "known_error": "These weren't themselves checked against measurements. In 356 oxide cells both constants were a median 2% above those of a method in VASP, whose static constant erred by about 25% against measured oxides. That one was 1.6 to 1.8 times too high for five of nine films with much La or Zr, and only 0.4 to 0.6 of the four highest measured constants, those of Nb₂O₅, SrTa₂O₆, LaLuO₃ and a bismuth borate.", "electronic_dielectric_constant": 4.58, "static_dielectric_constant": 27.5, "mean_born_charges_e": {"Hf": 4.78, "La": 4.26, "O": -2.56, "Ti": 4.44, "Zr": 4.94}}, "notes_on_the_results": {"remarks": ["One melt gave no relaxation. The relaxation stalled."]}, "run_times": ["r²SCAN+rVV10 relaxation, perturbation theory with a field and Allen–Feldman sums in our DFT code (99 atoms): 635 s on 16 vCPUs (AMD EPYC)."]}